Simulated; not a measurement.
{"formula": "Zr3RhPt2Zn2Al", "space_group": "Amm2", "property": "plasma frequency and Fermi velocity", "method": {"name": "r²SCAN", "program": "The DFT code and BoltzTraP2 26.3.1", "known_error": "In our tests on 28 metals, its plasma frequencies missed the measured ones by 13% in the median and were mostly too high, most of all in the magnets Fe and FeSn, at 1.7 and 2.6 times the measured."}, "notes": ["BoltzTraP2 interpolated the bands from 228 irreducible k-points. The sums over the Fermi surface are at 300 K, without spin–orbit coupling. The plasma frequency is Drude's, unscreened. All electrons are taken to have one mean free path λ, which isn't calculated. Correlations that make electrons heavier are left out."], "structure": {"cell": {"a": 3.519, "b": 12.474, "c": 7.094}, "sites": [["Zr", "2a", 0, 0, 0], ["Zr", "4d", 0, 0.2013, 0.4136], ["Rh", "2a", 0, 0, 0.6027], ["Pt", "4e", 0.5, 0.1635, 0.1142], ["Zn", "4e", 0.5, 0.1328, 0.7395], ["Al", "2b", 0.5, 0, 0.3544]], "relaxed_in": "r²SCAN", "starting_structure": "a calculated one from the Open Quantum Materials Database"}, "values": {"plasma_frequency_eV": 3.53, "rms_fermi_velocity_1e5_m_per_s": 3.77, "resistivity_times_mean_free_path_1e-16_ohm_m2": 15.6, "lowest_plasma_frequency_eV": 2.77, "highest_plasma_frequency_eV": 4.69, "resistivity_times_mean_free_path_along_best_axis_1e-16_ohm_m2": 9.62, "resistivity_times_mean_free_path_along_worst_axis_1e-16_ohm_m2": 22.8}, "ground_state": {"method": "r²SCAN", "program": "dft", "energy_above_hull_meV_per_atom": 24, "magnetic_order": "none"}, "notes_on_the_results": {"notes": ["The plasma frequency is 4.69 eV along a, 2.78 along b and 2.77 along c, with a root mean square of 3.53. On their own k-mesh, these sums have 0.58 states per eV and atom at the Fermi level.", "The resistivity times λ is 9.62 × 10⁻¹⁶ Ω m² along a, 22.7 along b and 22.8 along c, with a harmonic mean of 15.6."]}, "run_times": {"this_property": ["r²SCAN single point with band energies (9 atoms, 288 k-points, bands at 92 k-points): 30 s on 4 vCPUs (AMD EPYC).", "r²SCAN single point with band energies, 2 runs (9 atoms, 288 k-points): 12 s (bands at 228 k-points) and 24 s (bands at 320 k-points) on 16 vCPUs (AMD EPYC).", "BoltzTraP2, band interpolation and Boltzmann transport, 2 runs (9 atoms, 6 bands): 3 s (92 irreducible k-points) and 3 s (228 irreducible k-points) on 4 vCPUs (Intel Xeon).", "Together these used 12 vCPU-minutes."]}}